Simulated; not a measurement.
{"formula": "CsFePO4·6H2O", "space_group": "Imm2", "property": "effective masses", "method": {"name": "r²SCAN+U without spin–orbit coupling or phonons, as the bare bands' conductivity masses, averaged over each edge's carriers at 300 K", "program": "The DFT code and BoltzTraP2 26.3.1"}, "notes": ["A carrier's mass is the harmonic mean over directions.", "The distance to the next band is the least at one k-point, among the states within 0.1 eV of the edge.", "A density-of-states mass is that of one band with both spins which would hold as many carriers.", "The moments are held in their order, which a real crystal may have lost at 300 K. Another order, even of nearly the same energy, can halve or double a heavy mass.", "Values are capped at 50 mₑ. A heavier mass is only rough, and the interpolation's noise can make it far too light.", "These masses can depend strongly on the U, and with the same U two codes differed by a quarter in one of our tests. Real carriers in such a crystal may hop as small polarons, which are left out.", "Coordinates of k are in the reciprocal axes of the conventional cell.", "The remaining notes are on the crystal's structure and ground state.", "In our tests on oxides, the gap in r²SCAN with a U missed measured ones by 0.5 eV on average, and was about as often too wide as too narrow.", "r²SCAN+U can choose the wrong magnetic order, or give one to a crystal that really has none.", "With a U, an order of the d orbitals can distort a crystal far more than it really does."], "caution": "Some of these results are doubtful; see the notes after them.", "values": {"electron_mass_mₑ": 0.51, "electron_density_of_states_mass_mₑ": 0.33, "effective_density_of_conduction_states_at_300_K_per_cm3": 4.7e+18, "conduction_bottom_at": "Γ", "distance_to_the_next_conduction_band_of_its_spin_eV": 0.3, "distance_to_the_conduction_bottom_of_the_other_spin_eV": 0.08, "hole_mass_mₑ": "over 50", "hole_masses_by_direction_mₑ": {"along b": "over 50", "along a": "over 50", "along c": "over 50"}, "hole_density_of_states_mass_mₑ": 24, "effective_density_of_valence_states_at_300_K_per_cm3": 2.9e+21, "valence_top_at": "zone-boundary point k = (0, 0, 1)", "distance_to_the_next_valence_band_of_its_spin_eV": 1.99, "distance_to_the_valence_top_of_the_other_spin_eV": 1.51}, "structure": {"cell": {"a": 6.942, "b": 7.243, "c": 10.116}, "sites": [["Cs", "2a", 0, 0, 0], ["Fe", "2b", 0, 0.5, 0.2661], ["H", "4c", 0.3834, 0, 0.4954], ["H", "4d", 0, 0.3842, 0.5258], ["H", "8e", 0.1732, 0.1992, 0.6993], ["H", "8e", 0.215, 0.1833, 0.3159], ["P", "2a", 0, 0, 0.4976], ["O", "2b", 0, 0.5, 0.0518], ["O", "2b", 0, 0.5, 0.4739], ["O", "4c", 0.1814, 0, 0.4088], ["O", "4d", 0, 0.174, 0.5862], ["O", "8e", 0.2268, 0.3032, 0.269]], "relaxed_in": "r²SCAN+U (U = 2.5 eV on Fe)", "starting_structure": "a calculated one from the Materials Project"}, "ground_state": {"method": "r²SCAN+U", "program": "dft", "energy_above_hull_meV_per_atom": 0, "magnetic_order": "ferromagnetic", "kind_of_order_is_decided_in_this_method": false}, "notes_on_the_results": {"notes": ["Holes, whose edge lies at the zone-boundary point k = (0, 0, 1): 440 mₑ along b, 780 along a and 1800 along c, with a harmonic mean of 730. Their density-of-states mass, that of one band with both spins which would hold as many carriers as all their valleys do, is 23.6 mₑ. At the edge's own wavevector, the next band of its spin lies 2.18 eV lower. Among the states within 0.1 eV of the edge, that vertical distance falls to about 1.99 eV. The other spin's edge lies about 1.51 eV lower.", "The remaining notes are on the crystal's structure and ground state.", "The crystal's relaxation began in space group F-43m with 25 atoms in the primitive cell, and didn't keep that symmetry.", "The lowest calculated mixture of competing phases rests on the fitted energy of Fe, with which that metal's compounds are usually off by 0.1 eV for each of its atoms, and seldom by over 0.3. Alloys and other metal-rich compounds of Fe are left out in r²SCAN+U, and one of them might lower the mixture.", "The magnetic order is undecided, since the lowest states are too close to rank with confidence."], "on_the_method": {"known_error": "We have no test on magnets or on bands as narrow as its holes', whose masses depend strongly on the functional and the U, and whose real carriers often hop as small polarons."}}, "run_times": {"this_property": ["r²SCAN+U single point with band energies, 7 runs (25 atoms, 144 k-points, spin-polarised): from 12 s (bands at 1 k-point) to 83 s (bands at 320 k-points) on 16 vCPUs (AMD EPYC), summing to 4.1 min.", "BoltzTraP2, band interpolation and Boltzmann transport (25 atoms, 4 bands, 155 irreducible k-points): 8 s on 4 vCPUs (Intel Xeon).", "Together these used 67 vCPU-minutes."]}}